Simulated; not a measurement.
{"formula": "FeCo3Ga2", "space_group": "P-3m1", "property": "magnetic ground state among collinear orders", "method": {"name": "r²SCAN", "program": "dft", "known_error": "On metals of V to Ni other than oxides and halides in our tests, it told rightly whether a magnet has a net moment or is an antiferromagnet in 82 of 96, made strong magnets' net moments 14% too large on average, and gave moments to 13 of 22 that have no magnetic order. Its competing phases and elements may have used one too. Put on one zero, their energies agreed within 0.13 meV per atom in nine of ten, but about one magnetic run in fifty ended in another state."}, "notes": ["The moments are spins alone, and a site's is that within a sphere whose radius is about 0.4 of its atom's shortest bond.", "A label such as Co1 counts that element's sites, in the structure's order.", "r²SCAN puts the magnetic metals Cr, Fe and Co too low in energy beside many of their compounds, so one that has been made can seem unstable, most of all where that element is among its competing phases.", "r²SCAN can give a metal moments that are too large, or that the real one lacks, and can choose the wrong order."], "caution": "Some of these results are doubtful; see the notes after them.", "structure": {"cell": {"a": 4.02, "c": 9.912}, "sites": [["Fe", "2d", "1/3", "2/3", 0.1647], ["Co", "2c", 0, 0, 0.2497], ["Co", "2d", "1/3", "2/3", 0.4172], ["Co", "2d", "1/3", "2/3", 0.9169], ["Ga", "1a", 0, 0, 0], ["Ga", "1b", 0, 0, 0.5], ["Ga", "2d", "1/3", "2/3", 0.6724]], "relaxed_in": "r²SCAN", "starting_structure": "a guess, made by putting other elements into another crystal's structure, and relaxing or resizing it with learned potentials"}, "values": {"magnetic_order": "antiferromagnetic", "kind_of_order_is_decided_in_this_method": true, "net_moment_μB_per_formula_unit": 0.0, "site_moments_μB": {"Fe": [2.99, -2.99], "Co1": [1.3, -1.3], "Co2": [0.88, -0.88], "Co3": [1.4, -1.4], "Ga1": [0.06, -0.06], "Ga3": [0.04, -0.04]}, "list_of_orders": [{"order": "the ground state's order (spins opposed in none of the Co3–Fe pairs at 2.46 Å and all of the Co2–Co2 pairs at 2.85 Å)", "energy_meV_per_magnetic_atom": -9.3}, {"order": "parallel spins", "energy_meV_per_magnetic_atom": 0}, {"order": "spins opposed in 1/4 of the Co3–Fe pairs at 2.46 Å and none of the Co2–Co2 pairs at 2.85 Å", "energy_meV_per_magnetic_atom": 66}]}, "ground_state": {"method": "r²SCAN", "program": "dft", "energy_above_hull_meV_per_atom": 8}, "notes_on_the_results": {"notes": ["By their coarse meshes of k-points, the list's energies can be several meV off.", "Learned potentials relaxed some other structures of this formula and put them higher, and DFT didn't calculate them, so one may still be lower.", "Spins are parallel out to 2.50 Å, and opposed in all of the Co2–Co2 pairs at 2.84 Å and in none of the Co3–Co3 pairs at 2.85 Å.", "This is the lowest state found from 40 collinear starts. The list's distances and energies, per Fe or Co atom, are from rougher runs with fewer k-points, on the structure relaxed from parallel spins. With the two compared states relaxed and with the full k-points, this state lies 11.1 meV per Fe or Co atom below parallel spins. The list leaves out further states, from +70 up."]}}